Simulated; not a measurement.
{"material": "amorphous Si₅₀La₃₉Zr₁₁ oxynitride with 20% N", "nominal_atomic_percent": {"La": 14.77, "N": 12.43, "O": 49.71, "Si": 18.93, "Zr": 4.17}, "how_its_cells_were_made": "The learned potential PET-MAD-S 1.6 cooled 6 melts of about 100 atoms (starting temperature 4000 to 4300 K) at 87 to 94 K/ps, with its pressure corrected to DFT's, to 45% of their starting temperature, and then to 300 K in a few ps. VASP, in r²SCAN+rVV10 without spin, then relaxed each glass's atoms and volume at 0 K. Springs kept the hot anions from pairing. So fast a quench leaves more disorder than a real glass has, and the composition may really crystallise or unmix.", "cell": "Number 3 of 6. One cell's values scatter about the glass's.", "atoms_in_the_cell": {"La": 14, "N": 12, "O": 49, "Si": 18, "Zr": 5}, "structure": {"method": "A learned potential's quench, last relaxed in r²SCAN+rVV10 by our DFT code.", "cubic_cell_side_angstrom": 11.047, "positions_angstrom": {"La": [[9.84, 2.79, 9.65], [3.22, 5.1, 0.17], [1.38, 6.84, 6.5], [8.52, 9.69, 8.05], [2.27, 9.07, 0.89], [6.8, 2.35, 7.12], [2.72, 1.99, 8.29], [6.96, 5.4, 9.72], [9.43, 7.1, 0.31], [5.85, 7.84, 3.36], [4.5, 4.4, 4.71], [9.77, 3.0, 2.56], [8.58, 10.31, 4.43], [5.37, 7.63, 7.15]], "N": [[5.0, 1.38, 9.12], [5.85, 1.54, 1.71], [2.63, 2.73, 5.07], [7.41, 8.26, 5.64], [10.19, 10.71, 9.64], [8.98, 5.76, 4.79], [9.48, 8.0, 3.0], [10.99, 3.82, 4.55], [6.24, 10.22, 3.62], [9.36, 5.25, 9.65], [6.63, 10.68, 10.09], [10.6, 5.46, 7.01]], "O": [[9.81, 7.66, 8.59], [2.82, 7.1, 4.26], [1.18, 2.4, 2.74], [8.3, 9.3, 0.58], [3.84, 0.22, 4.02], [7.98, 6.1, 7.35], [7.22, 6.04, 1.08], [8.95, 1.35, 7.82], [1.95, 6.61, 1.67], [2.25, 3.06, 0.44], [9.1, 3.26, 6.22], [10.92, 8.96, 0.84], [8.45, 1.6, 0.28], [5.02, 5.48, 2.47], [7.36, 3.08, 9.34], [6.97, 7.98, 9.83], [5.63, 4.1, 0.3], [1.06, 10.93, 7.57], [2.29, 4.7, 3.42], [0.19, 2.55, 7.73], [1.69, 0.08, 5.06], [2.56, 0.46, 1.44], [5.85, 2.42, 4.46], [7.22, 0.3, 6.09], [1.45, 9.19, 9.47], [5.7, 9.11, 1.05], [3.78, 9.01, 2.64], [4.46, 8.86, 5.32], [3.08, 7.43, 10.32], [3.99, 9.78, 9.61], [9.89, 5.43, 2.14], [3.1, 8.08, 7.7], [3.91, 0.8, 6.41], [1.67, 0.74, 9.85], [8.15, 1.6, 3.39], [4.93, 5.82, 8.71], [1.1, 9.07, 3.03], [4.79, 3.62, 7.16], [6.25, 5.95, 5.34], [10.0, 9.75, 6.31], [1.19, 8.99, 5.78], [7.12, 3.78, 2.54], [2.82, 4.34, 8.86], [11.04, 1.61, 0.76], [0.42, 6.48, 4.0], [10.54, 0.93, 5.64], [3.47, 5.68, 6.54], [10.07, 10.62, 2.54], [5.66, 9.98, 7.65]], "Si": [[1.86, 6.29, 3.24], [5.26, 10.75, 9.07], [10.63, 9.09, 2.46], [6.26, 4.86, 1.63], [0.42, 10.5, 6.11], [3.97, 4.85, 7.85], [1.46, 3.37, 4.05], [10.0, 4.59, 5.68], [2.95, 8.57, 9.19], [9.88, 6.42, 3.46], [2.96, 1.13, 5.11], [0.75, 10.67, 9.17], [6.83, 9.21, 10.91], [1.61, 1.78, 1.21], [7.76, 6.6, 5.71], [10.06, 1.97, 6.78], [9.56, 6.11, 8.18], [6.68, 2.21, 3.06]], "Zr": [[4.97, 10.81, 2.21], [9.58, 10.97, 0.47], [5.45, 10.66, 5.52], [2.67, 9.29, 4.35], [6.4, 1.82, 10.69]]}}, "density": {"method": "The volume that VASP's r²SCAN+rVV10 gave after the learned potential's quench.", "known_error": "It was 4% from the measured density (root mean square) in 45 oxide glasses and dense films.", "g_per_cm3": 4.75}, "thermal_conductivity": {"method": "Calculated by the harmonic theory of Allen and Feldman, in r²SCAN+rVV10 without spin, by our plane-wave PAW DFT code. That relaxed the cell's atoms again at its volume, to 0.003 eV/Å, and found its force constants by perturbation theory, at 500 eV and Γ. They were interpolated to 4×4×4 wavevectors, with the long-ranged forces of the Born charges. A mode's diffusivity sums its couplings to the others by the heat flux, and we gave that sum's delta function a Gaussian's standard deviation of 1.3 meV, which is four spacings of the lower half of the modes. The modes have Bose–Einstein statistics, and the structure is frozen at every temperature. Anharmonicity, the long free paths of sound waves, any electrons' heat and a film's interfaces are left out.", "known_error": "It usually reads low, and it failed its check on films. For about 55 bulk oxide glasses at room temperature, it gave a median 0.8 of the measured value, and 0.65 to 1.1 for eight in ten. About a quarter of those were measured as diffusivities, which we multiplied by our own heat capacities. For 19 oxide and nitride films the median was 0.8 too, but that range was 0.5 to 1.6, and it predicted the changes between one laboratory's films no better than assuming none. In–Zn and In–Ga–Zn oxides read 0.45 to 0.75, and no oxide of Hf or Zr could be checked. Other temperatures are nearly unchecked, and the cold values can be much lower still, as Si₃N₄'s was at 100 K.", "at_300_k_w_per_m_k": 0.67, "along_x_y_and_z_at_300_k_w_per_m_k": [0.66, 0.674, 0.676], "by_temperature_w_per_m_k": {"100 K": 0.346, "150 K": 0.468, "200 K": 0.557, "250 K": 0.622, "300 K": 0.67, "400 K": 0.733, "500 K": 0.77, "600 K": 0.793}}, "dielectric_response": {"method": "Perturbation theory in r²SCAN+rVV10 by our DFT code, on a shifted 2×2×2 mesh, with the ions' part from the harmonic modes at Γ. One soft mode can dominate that part in a cell.", "known_error": "These weren't themselves checked against measurements. In 356 oxide cells both constants were a median 2% above those of a method in VASP, whose static constant erred by about 25% against measured oxides. That one was 1.6 to 1.8 times too high for five of nine films with much La or Zr, and only 0.4 to 0.6 of the four highest measured constants, those of Nb₂O₅, SrTa₂O₆, LaLuO₃ and a bismuth borate.", "electronic_dielectric_constant": 3.83, "static_dielectric_constant": 18.0, "mean_born_charges_e": {"La": 4.07, "N": -2.62, "O": -2.2, "Si": 3.29, "Zr": 4.6}}, "run_times": ["r²SCAN+rVV10 relaxation, perturbation theory with a field and Allen–Feldman sums in our DFT code (98 atoms): 497 s on 16 vCPUs (AMD EPYC)."]}